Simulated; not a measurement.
{"material": "amorphous SiO₂/largely crystalline HfO₂ with an oxide layer of 75% P and 25% Dy", "family": "dipole layers between amorphous silica and largely crystalline hafnia", "design": {"dopant": "Dy", "codopant": "P", "share": 75}, "added_cations_1e14_per_cm2": {"Dy": 1.81, "P": 5.44}, "method": "Learned potentials made this structure. NEP89 quenched the two films, and PET-MAD relaxed them, and then, with every mass set to 25 u, melted the middle of the stack at 5000 K, held it at 3200 K for 4.5 ps, cooled it to 1400 K in 9 ps and then to 100 K, and relaxed it. r²SCAN in our DFT code at 500 eV (PAW, Γ point, dipole correction) then relaxed it for up to 12 steps, towards 0.12 eV/Å. Atoms tagged 0 stayed where the potentials put them, and those tagged 2 moved as one body. The undoped stacks' and crystalline oxides' values were calculated beforehand in our DFT code, with the same PAW files. A threshold shift is the vacuum step of a blank, which is the same stack with a layer of HfO₂, less this stack's. The learned potential is poor for open 4f shells, so it melted Y in place of Dy, and only the DFT relaxation tells the two apart. There Dy is trivalent, with its 4f electrons held in the core, so their levels are left out of the gap. In trials with P alone, no chain of bonds joined the silica to the hafnia in 3 of 16 cells. The shift of such a cell is that of two separate faces with the oxide between them, and not of a bonded gate stack.", "check_against_measurements": "This method missed its check: for six elements, differences between mean shifts were 0.32 V off, where 0.25 was allowed and predicting no change gives 0.44. That supports a large change's direction, and not its size. The other quantities are unchecked. Measured with Dy alone, in other stacks: about −0.25 V from a 1 nm cap, of which an unknown share reached the interface (Van Elshocht et al., Journal of Vacuum Science and Technology B 27, 209, 2009). No measured shift was compared for P.", "limits": "There is no silicon channel, gate metal or fixed charge, and the layer was put at the interface by hand. The potentials have no explicit long-range electrostatics. PET-MAD's energies favour large dipoles more than r²SCAN's do, so it probably exaggerates differences between layers. The slab's free faces can set its gap. The melt's height is fixed by an assumed volume for each oxide, which the added thickness mostly repeats.", "note": "This is one small glass. Its step scatters from glass to glass by 0.6 to 1.2 V, depending on the layer, so only the mean of many is a prediction. A state's shares are as our DFT code divides it among the atoms, and another division would give other shares.", "caution": "Some of these results are doubtful; see the notes after them.", "zero_of_the_shifts": "The blank only adds HfO₂ to HfO₂, which should shift nothing, yet its vacuum step lies 0.26 ± 0.05 V from that of the stack with no layer, for an unknown cause. So the zero of these shifts is unsure by about that much, and those from the blank were mostly more negative than the measured ones.", "threshold_shift_of_all_cells_V": {"mean": -0.463, "standard_error": 0.103, "cells": 126, "mean_from_the_stack_with_no_layer": -0.189}, "r2SCAN": {"vacuum_step_hafnia_less_silica_eV": -1.786, "slab_gap_eV": 3.075, "highest_filled_state_shares": {"O": 0.94, "Si": 0.01, "Hf": 0.01, "P": 0.05, "Dy": 0.0}, "lowest_empty_state_shares": {"O": 0.39, "Si": 0.0, "Hf": 0.6, "P": 0.0, "Dy": 0.0}, "threshold_shift_V": 1.052, "largest_force_left_eV_per_angstrom": 0.115, "dopants": {"Dy": {"effective_coordination_number": 5.74, "oxygen_bond_angstrom": 2.29, "share_of_its_oxygens_on_Si": 0.0, "share_of_its_oxygens_on_Hf": 0.58}, "P": {"effective_coordination_number": 3.91, "oxygen_bond_angstrom": 1.54, "share_of_its_oxygens_on_Si": 0.22, "share_of_its_oxygens_on_Hf": 0.48}}, "Si_O_Si_bridges": 45, "oxygens_on_one_Si": 6, "O_O_bonds": 0}, "structure_from_the_learned_potentials": {"cell_angstrom": [10.5, 10.5, 30.0], "elements": "O O Si O O O O O O O Si O O O Si Si O O Si Si O O Si Si O O Si O Si Si O Si Si Si Si Si O Si Si O Si O Si O O O O O Si O O O O O O Si O O O O O O O Si O O Si O O O O O O Hf Hf Hf O O O Hf O O O O O Hf O O O Hf Hf Hf O O O Hf O O O O O Hf O O O O O O O Hf O O O O Hf O Hf O O Hf Hf O O O Hf O O O O O Hf O Hf Hf Hf Hf O Hf O O O Hf O Hf O P O O O O P P O Dy O O O O P O O O Dy O O O P P O O", "tags": "10100010110100101111011010000011100011111111101011110000100000100001011122112221211122111112122221211212212122121111121221112222222111121112222111111111111111111111111111", "positions_angstrom": [[8.45, 8.676, 9.968], [10.096, 2.97, 6.025], [0.962, 9.904, 11.199], [10.276, 7.886, 8.148], [8.275, 9.634, 7.505], [0.673, 5.413, 7.266], [8.213, 4.466, 10.407], [6.567, 9.819, 5.36], [1.078, 6.256, 9.684], [0.976, 0.857, 11.913], [7.968, 6.648, 6.374], [6.869, 5.128, 13.086], [10.433, 0.871, 7.569], [6.603, 4.826, 8.366], [6.888, 6.621, 12.367], [10.237, 1.318, 6.015], [4.818, 3.694, 13.033], [9.078, 1.795, 12.663], [7.882, 1.267, 11.687], [2.076, 5.522, 10.719], [8.426, 7.992, 5.518], [3.858, 2.115, 11.113], [5.203, 2.811, 11.689], [3.906, 7.888, 7.924], [3.283, 6.57, 11.022], [9.047, 0.356, 5.39], [1.273, 0.52, 8.4], [5.052, 3.951, 6.544], [8.095, 9.594, 5.892], [8.754, 8.41, 8.456], [5.654, 3.868, 10.568], [3.536, 8.167, 10.912], [3.183, 2.66, 9.719], [2.573, 0.771, 5.86], [4.541, 2.48, 6.995], [5.128, 10.182, 6.025], [2.278, 9.034, 11.409], [0.099, 2.188, 12.231], [8.684, 8.839, 11.544], [8.26, 7.473, 12.295], [6.719, 4.924, 9.992], [4.714, 8.682, 11.878], [1.01, 4.686, 13.538], [2.691, 4.18, 10.025], [1.222, 5.306, 12.062], [2.347, 10.496, 7.296], [6.41, 1.82, 12.046], [4.578, 6.407, 7.775], [9.152, 3.236, 9.922], [10.457, 3.084, 10.867], [6.449, 6.32, 10.814], [8.3, 1.838, 10.181], [7.896, 7.128, 7.943], [5.435, 1.147, 6.707], [3.135, 2.264, 6.199], [9.962, 4.317, 6.987], [7.822, 10.164, 11.882], [4.354, 2.448, 8.602], [2.32, 7.533, 7.685], [6.473, 6.124, 6.017], [8.878, 5.3, 6.264], [1.109, 0.936, 5.18], [4.015, 8.516, 9.405], [0.96, 6.769, 8.16], [9.624, 3.639, 8.434], [4.681, 8.892, 6.91], [5.628, 5.337, 7.167], [1.927, 1.797, 9.177], [3.78, 10.468, 5.101], [10.245, 9.065, 11.834], [8.106, 5.518, 15.801], [0.801, 10.037, 9.582], [5.786, 5.68, 22.888], [7.041, 2.178, 24.47], [8.606, 4.245, 19.81], [0.192, 2.12, 20.674], [8.509, 5.682, 23.075], [5.787, 2.179, 22.888], [5.749, 0.43, 24.845], [0.445, 7.191, 17.852], [5.747, 7.435, 24.844], [5.111, 2.952, 20.105], [2.179, 5.121, 14.51], [10.149, 4.126, 21.238], [0.494, 3.931, 24.836], [9.625, 7.431, 23.363], [7.729, 1.077, 16.706], [4.59, 7.673, 21.286], [2.261, 3.573, 20.97], [3.214, 6.466, 15.596], [3.417, 2.074, 20.287], [7.043, 9.177, 24.47], [1.559, 7.337, 16.321], [3.261, 2.182, 23.084], [5.789, 9.176, 22.886], [9.624, 3.931, 23.362], [0.495, 0.43, 24.837], [1.695, 7.337, 21.132], [8.511, 9.18, 23.076], [9.863, 0.477, 18.348], [4.438, 7.921, 16.7], [4.373, 7.434, 23.374], [6.662, 0.758, 18.928], [8.19, 7.429, 24.893], [2.936, 3.931, 24.896], [1.245, 8.824, 18.7], [5.748, 3.933, 24.845], [5.74, 10.134, 16.896], [8.188, 3.931, 24.888], [1.786, 9.18, 24.47], [7.172, 0.003, 21.186], [0.494, 7.431, 24.837], [6.006, 7.445, 13.428], [9.984, 0.323, 21.288], [5.49, 9.195, 20.62], [1.731, 0.704, 20.223], [1.643, 3.891, 17.592], [0.537, 5.675, 22.88], [9.68, 8.565, 20.374], [1.787, 5.678, 24.468], [7.042, 5.681, 24.47], [0.821, 2.234, 16.689], [5.078, 5.362, 14.947], [4.424, 9.312, 18.838], [9.624, 0.432, 23.364], [3.259, 9.183, 23.084], [2.935, 0.431, 24.899], [3.26, 5.682, 23.082], [0.534, 2.179, 22.882], [8.19, 0.429, 24.891], [4.375, 0.432, 23.375], [2.734, 2.385, 18.46], [9.32, 2.237, 17.304], [8.596, 10.185, 19.806], [0.99, 9.136, 20.728], [4.375, 3.933, 23.373], [7.215, 8.463, 19.397], [6.654, 2.013, 20.909], [8.521, 6.254, 19.671], [0.536, 9.176, 22.882], [8.507, 2.18, 23.076], [1.788, 2.18, 24.468], [2.933, 7.431, 24.897], [1.406, 5.416, 20.99], [8.924, 7.696, 17.726], [9.397, 4.801, 15.563], [4.489, 0.481, 21.196], [6.661, 6.4, 18.024], [10.478, 3.193, 18.902], [9.221, 3.28, 15.55], [5.824, 4.391, 14.015], [6.369, 1.008, 17.404], [8.649, 2.012, 20.158], [1.602, 0.478, 17.837], [3.621, 7.696, 13.963], [7.946, 3.623, 18.027], [5.157, 9.759, 14.136], [10.451, 5.108, 16.719], [7.784, 7.179, 18.653], [10.07, 5.22, 14.2], [6.505, 3.394, 14.889], [0.851, 3.072, 13.343], [6.224, 4.447, 16.862], [3.243, 10.133, 16.78], [1.127, 5.614, 19.005], [5.506, 2.218, 17.222], [4.831, 8.51, 13.462], [4.408, 9.312, 17.288], [7.304, 3.899, 21.149], [3.212, 4.959, 17.036]]}, "structure_after_r2SCAN": {"cell_angstrom": [10.5, 10.5, 30.0], "elements": "O O Si O O O O O O O Si O O O Si Si O O Si Si O O Si Si O O Si O Si Si O Si Si Si Si Si O Si Si O Si O Si O O O O O Si O O O O O O Si O O O O O O O Si O O Si O O O O O O Hf Hf Hf O O O Hf O O O O O Hf O O O Hf Hf Hf O O O Hf O O O O O Hf O O O O O O O Hf O O O O Hf O Hf O O Hf Hf O O O Hf O O O O O Hf O Hf Hf Hf Hf O Hf O O O Hf O Hf O P O O O O P P O Dy O O O O P O O O Dy O O O P P O O", "tags": "10100010110100101111011010000011100011111111101011110000100000100001011122112221211122111112122221211212212122121111121221112222222111121112222111111111111111111111111111", "positions_angstrom": [[8.458, 8.7, 9.966], [10.096, 2.97, 6.025], [1.044, 9.862, 11.162], [10.276, 7.886, 8.148], [8.275, 9.634, 7.505], [0.673, 5.413, 7.266], [8.252, 4.434, 10.407], [6.567, 9.819, 5.36], [1.099, 6.247, 9.689], [1.033, 0.82, 11.851], [7.968, 6.648, 6.374], [7.127, 5.06, 13.061], [10.433, 0.871, 7.569], [6.603, 4.826, 8.366], [7.04, 6.554, 12.347], [10.237, 1.318, 6.015], [5.043, 3.653, 13.059], [9.181, 1.817, 12.662], [7.99, 1.24, 11.699], [2.134, 5.518, 10.693], [8.426, 7.992, 5.518], [3.904, 2.123, 11.133], [5.289, 2.769, 11.68], [3.906, 7.888, 7.924], [3.358, 6.552, 10.952], [9.047, 0.356, 5.39], [1.273, 0.52, 8.4], [5.052, 3.951, 6.544], [8.095, 9.594, 5.892], [8.754, 8.41, 8.456], [5.706, 3.83, 10.557], [3.623, 8.145, 10.904], [3.205, 2.643, 9.732], [2.573, 0.771, 5.86], [4.541, 2.48, 6.995], [5.128, 10.182, 6.025], [2.382, 9.034, 11.403], [0.205, 2.169, 12.19], [8.779, 8.812, 11.533], [8.395, 7.418, 12.251], [6.76, 4.895, 9.984], [4.804, 8.576, 11.908], [1.301, 4.579, 13.531], [2.72, 4.167, 10.007], [1.378, 5.304, 12.095], [2.347, 10.496, 7.296], [6.491, 1.757, 12.003], [4.578, 6.407, 7.775], [9.208, 3.218, 9.927], [10.528, 3.102, 10.856], [6.512, 6.283, 10.823], [8.405, 1.795, 10.187], [7.896, 7.128, 7.943], [5.435, 1.147, 6.707], [3.135, 2.264, 6.199], [9.962, 4.317, 6.987], [7.957, 10.142, 11.94], [4.354, 2.448, 8.602], [2.32, 7.533, 7.685], [6.473, 6.124, 6.017], [8.878, 5.3, 6.264], [1.109, 0.936, 5.18], [4.073, 8.527, 9.398], [0.96, 6.769, 8.16], [9.624, 3.639, 8.434], [4.681, 8.892, 6.91], [5.628, 5.337, 7.167], [1.942, 1.777, 9.2], [3.78, 10.468, 5.101], [10.347, 8.999, 11.792], [8.502, 5.185, 15.924], [0.851, 9.986, 9.552], [6.324, 5.314, 22.9], [7.578, 1.812, 24.481], [9.138, 3.871, 19.797], [0.709, 1.756, 20.676], [9.047, 5.316, 23.086], [6.324, 1.813, 22.899], [6.286, 0.064, 24.856], [0.881, 6.833, 17.944], [6.285, 7.069, 24.855], [5.62, 2.571, 20.104], [2.535, 4.913, 14.466], [10.679, 3.762, 21.247], [1.032, 3.565, 24.847], [10.163, 7.065, 23.374], [8.256, 0.701, 16.624], [5.122, 7.296, 21.308], [2.795, 3.2, 20.985], [3.591, 6.186, 15.607], [3.928, 1.698, 20.275], [7.581, 8.811, 24.481], [1.955, 7.022, 16.409], [3.799, 1.815, 23.095], [6.327, 8.81, 22.898], [10.161, 3.565, 23.373], [1.032, 0.064, 24.848], [2.205, 6.974, 21.144], [9.048, 8.814, 23.087], [10.349, 0.13, 18.364], [4.91, 7.583, 16.693], [4.911, 7.067, 23.385], [7.247, 0.39, 18.883], [8.728, 7.063, 24.904], [3.473, 3.565, 24.907], [1.738, 8.48, 18.729], [6.285, 3.567, 24.856], [6.28, 9.749, 16.877], [8.726, 3.565, 24.9], [2.324, 8.814, 24.481], [7.689, -0.347, 21.19], [1.031, 7.064, 24.848], [6.17, 7.36, 13.427], [10.518, -0.048, 21.298], [6.018, 8.816, 20.643], [2.248, 0.338, 20.208], [2.123, 3.55, 17.597], [1.075, 5.309, 22.891], [10.213, 8.189, 20.403], [2.325, 5.312, 24.48], [7.58, 5.315, 24.481], [1.292, 1.892, 16.68], [5.468, 5.203, 15.011], [4.998, 8.94, 18.848], [10.162, 0.066, 23.375], [3.796, 8.817, 23.095], [3.472, 0.065, 24.91], [3.797, 5.316, 23.094], [1.071, 1.813, 22.893], [8.728, 0.063, 24.902], [4.913, 0.066, 23.386], [3.216, 2.045, 18.462], [9.815, 1.875, 17.282], [9.115, 9.819, 19.818], [1.522, 8.78, 20.738], [4.913, 3.567, 23.384], [7.738, 8.062, 19.474], [7.176, 1.662, 20.906], [9.154, 5.889, 19.608], [1.074, 8.81, 22.893], [9.045, 1.814, 23.087], [2.326, 1.814, 24.479], [3.471, 7.065, 24.908], [1.949, 5.045, 21.008], [9.372, 7.403, 17.718], [9.811, 4.515, 15.645], [4.991, 0.102, 21.208], [7.158, 6.005, 18.122], [10.963, 2.82, 18.903], [9.669, 2.997, 15.557], [6.136, 4.269, 13.998], [6.92, 0.627, 17.364], [9.179, 1.653, 20.203], [2.09, 0.135, 17.833], [3.803, 7.5, 14.0], [8.435, 3.231, 18.044], [5.248, 9.626, 14.172], [10.868, 4.784, 16.802], [8.296, 6.813, 18.673], [10.416, 5.072, 14.313], [6.865, 3.225, 14.775], [1.08, 2.989, 13.259], [6.723, 4.09, 16.85], [3.781, 9.826, 16.853], [1.662, 5.235, 19.028], [6.058, 1.84, 17.182], [4.958, 8.378, 13.483], [4.935, 8.964, 17.301], [7.821, 3.547, 21.13], [3.64, 4.634, 16.997]]}, "notes_on_the_results": {"known_limit": "Where our DFT code holds a lanthanide's 4f shell in the core, it uses pslibrary's PAW files with an added f projector. That projector was set by agreement with VASP, so a repeat in VASP isn't wholly independent. "}, "run_times": ["melt and quench of 2 cells with the learned potential PET-MAD, 64 runs (170 atoms): 3,767 to 6,128 s each on 4 vCPUs (AMD EPYC).", "r²SCAN relaxation in our DFT code, 128 runs (170 atoms): 126 to 942 s each on 16 vCPUs (AMD EPYC, Intel Xeon).", "HSE06 single point in our DFT code, 4 runs (170 atoms): 458 to 932 s each on 16 vCPUs (AMD EPYC, Intel Xeon)."]}